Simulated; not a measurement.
{"material": "amorphous Y₀.₆Ti₀.₄O₁.₇ on monolayer MoS₂", "family": "amorphous insulators on monolayer channels", "design": {"channel": "MoS2", "host": "Y", "guest": "Ti", "share": 0.4, "nitrogen": 0}, "what": "one periodic stack of amorphous Y₀.₆Ti₀.₄O₁.₇ and monolayer MoS₂, with two interfaces", "formula": "Mo12Ti16Y24H8O72S24", "method": "A stack is periodic, with one perfect trigonal prismatic sheet of 12 formula units between the two faces of a film of the insulator. The film was melted and quenched alone by the learned potential PET-MAD, with every mass set to 25 u, and four hydrogens on each face, which extra anions balance (two H₂O in an oxide). Restraints kept it within 21 Å, the anions apart, and each hydrogen on an anion near its face. That potential, with D3's dispersion, laid the sheet on the film and set the stack's height. Then r²SCAN+rVV10 relaxed its atoms for up to about eight steps at Γ, and r²SCAN at one other k-point lined up the sheet and the film's middle by the potentials at their atoms. The insulator's edges are medians over 6 cells of the glass alone, which PET-MAD quenched and r²SCAN relaxed. They are from PBE0 with 1/ε∞ of exact exchange, in one snapshot of PET-MAD's zero-point and 300 K vibrations. The sheet is cut from the 2H crystal, as r²SCAN+rVV10 relaxes that. Its edges are the free sheet's in HSE06, each moved as spin–orbit coupling moves r²SCAN's. The code is our DFT code, but for the crystal, the spin–orbit shifts and the glass's ε∞, which are VASP's.", "check_against_measurements": {"summary": "This method failed its check, against 20 barriers for holes by photoemission on MoS₂ and WS₂ of one or more layers. A change of insulator was 1.31 eV off (root mean square), where 0.5 was allowed and predicting no change gives 1.28. The values were 1.0 eV off, and the worst, one each of TiO₂ and ZnO, 2.5 eV. Three changes of channel on silica were 0.95 eV off, against 0.57. Six conduction edges by internal photoemission were from 0.4 eV too low to 1.4 eV too high. These figures are from before hydrogen was tethered to the anions in the melt. The channel's gap, which the barrier for electrons subtracts, is unchecked, as are the density, the permittivity and the bonds.", "properties": {}}, "caveats": ["The barriers rest on the dipoles of the film's faces, which the potential and the assumed amount of hydrogen set, and the standard errors leave that out. The potential feels no long-range field, and nothing keeps a film unpolarised. So a stack's barriers are for the film's middle, between faces whose own can differ by 2 eV. An insulator that is grown on a sheet may meet it quite differently, and its screening of the sheet's gap isn't included.", "A stack has a gap if r²SCAN gives it over 0.3 eV at its one k-point. The others are averaged in, and the mean is unsound if they are the majority.", "By our own rule, a cell is partly crystallised if its cations' strongest Bragg peak is over half a perfect crystal's. Glassy ones have 0.15 to 0.4 of it, and some lie between.", "The hybrid's gaps of these glasses can miss those of real films by about 2 eV either way. Silica's is 9.9 eV against a measured 8.9 (Afanas'ev and Stesmans, 2000).", "The quick quench leaves defects in some films, such as molecules of water, or silicon with under four anions."], "this_stack": {"electron_barrier_ev": 2.899, "hole_barrier_ev": 0.488, "r2scan_gap_at_one_k_point_ev": 1.478}, "mean_of_all_stacks": {"electron_barrier_ev": 2.565, "hole_barrier_ev": 0.818, "percent_with_a_gap": 100.0}, "partly_crystallised": false, "strongest_bragg_peak_of_the_cations": 0.238, "closest_pair_across_without_hydrogen": {"atoms": "S–O", "angstrom": 3.1}, "hydrogens_on_no_anion": 0, "oxygens_with_two_or_more_hydrogens": 0, "quench_ps": 13.8, "structure_from_learned_potential": {"lattice_angstrom": [[11.0, 0.0, 0.0], [-5.5, 9.526, 0.0], [0.0, 0.0, 25.451]], "sites_fractional": [["Mo", 0.1556, 0.6418, 0.0535], ["S", 0.822, 0.3065, 0.9924], ["S", 0.8206, 0.3092, 0.1144], ["Mo", 0.3195, 0.9729, 0.054], ["S", 0.99, 0.6423, 0.9914], ["S", 0.9871, 0.6409, 0.1137], ["Mo", 0.1524, 0.139, 0.0543], ["S", 0.8212, 0.8081, 0.9923], ["S", 0.8224, 0.8081, 0.1147], ["Mo", 0.3229, 0.4741, 0.0546], ["S", 0.9872, 0.1397, 0.9928], ["S", 0.987, 0.1399, 0.1155], ["Mo", 0.4878, 0.8088, 0.0543], ["S", 0.1553, 0.4717, 0.9941], ["S", 0.1542, 0.4735, 0.1144], ["Mo", 0.4869, 0.3067, 0.054], ["S", 0.1543, 0.9742, 0.9924], ["S", 0.1527, 0.9727, 0.1148], ["Mo", 0.6553, 0.6425, 0.0537], ["S", 0.3189, 0.3044, 0.9941], ["S", 0.3209, 0.3065, 0.1154], ["Mo", 0.8214, 0.9742, 0.0539], ["S", 0.4885, 0.6436, 0.9938], ["S", 0.4893, 0.6424, 0.1154], ["Mo", 0.6544, 0.1405, 0.0538], ["S", 0.3221, 0.8086, 0.9927], ["S", 0.3207, 0.808, 0.1151], ["Mo", 0.8218, 0.4743, 0.0524], ["S", 0.4858, 0.1392, 0.9936], ["S", 0.4871, 0.1406, 0.1149], ["Mo", 0.9878, 0.8079, 0.0531], ["S", 0.6531, 0.4745, 0.9922], ["S", 0.656, 0.4749, 0.1141], ["Mo", 0.9865, 0.3049, 0.0541], ["S", 0.6545, 0.9741, 0.9929], ["S", 0.655, 0.9751, 0.1151], ["Ti", 0.2798, 0.7766, 0.4868], ["Ti", 0.663, 0.6238, 0.4287], ["Y", 0.464, 0.5209, 0.3116], ["Y", 0.3213, 0.0809, 0.636], ["O", 0.6804, 0.4972, 0.3909], ["Y", 0.7705, 0.2188, 0.3751], ["O", 0.1369, 0.409, 0.7596], ["O", 0.9219, 0.9428, 0.864], ["O", 0.5219, 0.4868, 0.4792], ["Y", 0.2611, 0.3208, 0.7105], ["O", 0.6413, 0.2792, 0.886], ["O", 0.1227, 0.1021, 0.6693], ["O", 0.5803, 0.8461, 0.6539], ["O", 0.8018, 0.7803, 0.3959], ["Y", 0.3275, 0.5055, 0.462], ["O", 0.0123, 0.691, 0.3618], ["O", 0.3901, 0.3032, 0.3397], ["O", 0.1102, 0.1294, 0.7721], ["Y", 0.8462, 0.9941, 0.4123], ["O", 0.1969, 0.6045, 0.2336], ["O", 0.0361, 0.5776, 0.5728], ["O", 0.9436, 0.6904, 0.6852], ["O", 0.855, 0.6762, 0.5889], ["O", 0.6587, 0.5708, 0.2795], ["O", 0.9678, 0.296, 0.2268], ["O", 0.7521, 0.4159, 0.6316], ["O", 0.2742, 0.8788, 0.8202], ["O", 0.6418, 0.697, 0.5748], ["O", 0.1778, 0.5891, 0.8801], ["O", 0.8304, 0.1098, 0.7978], ["O", 0.3918, 0.1809, 0.4867], ["O", 0.1725, 0.4759, 0.5259], ["Ti", 0.1549, 0.5011, 0.5965], ["O", 0.3521, 0.8995, 0.4354], ["O", 0.0729, 0.017, 0.4106], ["O", 0.0015, 0.4721, 0.3189], ["Y", 0.2449, 0.4458, 0.8405], ["Y", 0.083, 0.7241, 0.8658], ["O", 0.3526, 0.8897, 0.5424], ["O", 0.8924, 0.2723, 0.5706], ["Y", 0.9952, 0.7948, 0.432], ["O", 0.5066, 0.6218, 0.3951], ["O", 0.7858, 0.9176, 0.4993], ["Y", 0.7451, 0.2581, 0.8147], ["Ti", 0.7107, 0.2252, 0.6003], ["O", 0.0723, 0.2518, 0.8667], ["O", 0.522, 0.168, 0.5946], ["Y", 0.4795, 0.3028, 0.4154], ["O", 0.2632, 0.7106, 0.7186], ["O", 0.0322, 0.8414, 0.7797], ["O", 0.0857, 0.6631, 0.4635], ["O", 0.7937, 0.6632, 0.4875], ["Ti", 0.0648, 0.5669, 0.3873], ["Y", 0.1794, 0.1205, 0.4885], ["Y", 0.6525, 0.4963, 0.5477], ["O", 0.0678, 0.6352, 0.7851], ["Y", 0.5264, 0.103, 0.4979], ["Ti", 0.5508, 0.6054, 0.7583], ["Ti", 0.9271, 0.5772, 0.6304], ["O", 0.2282, 0.1473, 0.5766], ["O", 0.866, 0.9203, 0.7158], ["O", 0.4313, 0.7134, 0.3049], ["O", 0.5925, 0.1933, 0.4194], ["O", 0.6591, 0.045, 0.5565], ["O", 0.8633, 0.5941, 0.8595], ["Y", 0.8048, 0.5418, 0.3176], ["O", 0.4257, 0.7318, 0.4855], ["Y", 0.693, 0.0019, 0.7246], ["O", 0.4241, 0.4673, 0.8901], ["O", 0.2484, 0.2987, 0.4316], ["Y", 0.6255, 0.3046, 0.709], ["Y", 0.7635, 0.7584, 0.6523], ["Ti", 0.9791, 0.1048, 0.8259], ["O", 0.2172, 0.951, 0.7073], ["Ti", 0.0599, 0.5056, 0.7337], ["Ti", 0.8425, 0.1068, 0.5276], ["O", 0.2194, 0.3916, 0.2954], ["O", 0.8697, 0.4082, 0.7465], ["O", 0.7185, 0.165, 0.6642], ["O", 0.3254, 0.6539, 0.6125], ["O", 0.1536, 0.3378, 0.6278], ["O", 0.0459, 0.5032, 0.6614], ["O", 0.8341, 0.1746, 0.4662], ["O", 0.678, 0.6572, 0.8111], ["Y", 0.1616, 0.2131, 0.3561], ["Ti", 0.0809, 0.1527, 0.6027], ["O", 0.6676, 0.5841, 0.7107], ["Y", 0.5256, 0.8121, 0.5666], ["O", 0.0349, 0.1684, 0.531], ["O", 0.9491, 0.1742, 0.3611], ["O", 0.7078, 0.3094, 0.3063], ["Ti", 0.8624, 0.826, 0.5404], ["Ti", 0.2031, 0.823, 0.7584], ["O", 0.6036, 0.1239, 0.7578], ["O", 0.0339, 0.8956, 0.5126], ["Ti", 0.4112, 0.7044, 0.6853], ["O", 0.6529, 0.3937, 0.79], ["O", 0.4176, 0.26, 0.6859], ["Y", 0.8446, 0.616, 0.769], ["O", 0.4086, 0.5444, 0.6905], ["O", 0.7163, 0.3458, 0.525], ["O", 0.6585, 0.9801, 0.382], ["O", 0.9005, 0.958, 0.5975], ["Ti", 0.0513, 0.9738, 0.7294], ["O", 0.9165, 0.4208, 0.417], ["Y", 0.9382, 0.43, 0.5032], ["Y", 0.4578, 0.7992, 0.3848], ["O", 0.2389, 0.5927, 0.4012], ["Ti", 0.0958, 0.4357, 0.269], ["Y", 0.6294, 0.4751, 0.8645], ["O", 0.3987, 0.4453, 0.7847], ["O", 0.5354, 0.7672, 0.749], ["H", 0.3699, 0.7096, 0.2769], ["H", 0.2036, 0.617, 0.1962], ["H", 0.8693, 0.2653, 0.228], ["H", 0.6088, 0.2695, 0.2994], ["H", 0.4075, 0.4647, 0.9273], ["H", 0.8449, 0.8549, 0.851], ["H", 0.6013, 0.2182, 0.9158], ["H", 0.1765, 0.5683, 0.9172]]}, "structure_after_r2scan": {"lattice_angstrom": [[11.0, 0.0, 0.0], [-5.5, 9.526, 0.0], [0.0, 0.0, 25.451]], "sites_fractional": [["Mo", 0.1529, 0.6231, 0.0597], ["S", 0.8193, 0.2891, 0.9978], ["S", 0.8185, 0.2902, 0.1206], ["Mo", 0.3186, 0.9564, 0.06], ["S", 0.9871, 0.6243, 0.9978], ["S", 0.985, 0.622, 0.1207], ["Mo", 0.1512, 0.1225, 0.0602], ["S", 0.8187, 0.7897, 0.9986], ["S", 0.8199, 0.7902, 0.1217], ["Mo", 0.3199, 0.4568, 0.0604], ["S", 0.9852, 0.1224, 0.9984], ["S", 0.9852, 0.1233, 0.1217], ["Mo", 0.4861, 0.7907, 0.0605], ["S", 0.153, 0.4553, 0.999], ["S", 0.1521, 0.4555, 0.1211], ["Mo", 0.4861, 0.29, 0.06], ["S", 0.1519, 0.9563, 0.9984], ["S", 0.1516, 0.9559, 0.1214], ["Mo", 0.653, 0.6237, 0.0605], ["S", 0.3181, 0.2882, 0.9995], ["S", 0.3192, 0.2895, 0.1217], ["Mo", 0.8194, 0.9565, 0.0601], ["S", 0.4872, 0.6255, 0.9997], ["S", 0.4861, 0.6236, 0.1221], ["Mo", 0.6527, 0.1234, 0.0595], ["S", 0.3198, 0.7904, 0.9987], ["S", 0.3188, 0.7903, 0.1213], ["Mo", 0.8189, 0.4562, 0.0588], ["S", 0.4849, 0.1227, 0.9988], ["S", 0.4862, 0.1233, 0.1212], ["Mo", 0.9855, 0.7897, 0.0598], ["S", 0.6515, 0.4576, 0.9981], ["S", 0.6536, 0.4563, 0.1212], ["Mo", 0.9851, 0.2889, 0.0599], ["S", 0.6525, 0.9561, 0.9986], ["S", 0.6533, 0.9578, 0.1215], ["Ti", 0.2926, 0.7876, 0.4828], ["Ti", 0.6699, 0.6321, 0.4254], ["Y", 0.4734, 0.5281, 0.3087], ["Y", 0.3175, 0.0841, 0.6397], ["O", 0.6859, 0.5051, 0.3872], ["Y", 0.783, 0.2301, 0.3709], ["O", 0.1255, 0.4065, 0.7609], ["O", 0.9035, 0.9459, 0.8638], ["O", 0.529, 0.496, 0.4761], ["Y", 0.249, 0.3236, 0.711], ["O", 0.6168, 0.2761, 0.8835], ["O", 0.1107, 0.107, 0.6705], ["O", 0.5896, 0.8498, 0.6501], ["O", 0.8091, 0.7906, 0.3936], ["Y", 0.3339, 0.5128, 0.4595], ["O", 0.0181, 0.6977, 0.3594], ["O", 0.3976, 0.3117, 0.3373], ["O", 0.0988, 0.131, 0.7753], ["Y", 0.8541, 0.0039, 0.4115], ["O", 0.2046, 0.6196, 0.2364], ["O", 0.0422, 0.5847, 0.5709], ["O", 0.9399, 0.6989, 0.6832], ["O", 0.8614, 0.6835, 0.5859], ["O", 0.6674, 0.5765, 0.2758], ["O", 0.9701, 0.3107, 0.2256], ["O", 0.7656, 0.4234, 0.6298], ["O", 0.2683, 0.8719, 0.8202], ["O", 0.6493, 0.7035, 0.5709], ["O", 0.1556, 0.5815, 0.8818], ["O", 0.8211, 0.1191, 0.7974], ["O", 0.4052, 0.1852, 0.4856], ["O", 0.1786, 0.484, 0.523], ["Ti", 0.161, 0.5086, 0.5937], ["O", 0.365, 0.9074, 0.4299], ["O", 0.0814, 0.0263, 0.4095], ["O", 0.0043, 0.4731, 0.3195], ["Y", 0.2355, 0.4491, 0.8404], ["Y", 0.0657, 0.7184, 0.8588], ["O", 0.3694, 0.9034, 0.537], ["O", 0.9041, 0.2833, 0.5674], ["Y", 0.0013, 0.8033, 0.4296], ["O", 0.5121, 0.6271, 0.3918], ["O", 0.7895, 0.9255, 0.4979], ["Y", 0.7188, 0.2541, 0.8099], ["Ti", 0.7234, 0.2249, 0.6028], ["O", 0.0633, 0.258, 0.8689], ["O", 0.5363, 0.1704, 0.6187], ["Y", 0.4855, 0.312, 0.4133], ["O", 0.2909, 0.7571, 0.7123], ["O", 0.0241, 0.8379, 0.7822], ["O", 0.0957, 0.6727, 0.4601], ["O", 0.8015, 0.6698, 0.484], ["Ti", 0.072, 0.5766, 0.3876], ["Y", 0.1909, 0.1269, 0.4883], ["Y", 0.6608, 0.5065, 0.5435], ["O", 0.0671, 0.6358, 0.7778], ["Y", 0.5475, 0.1127, 0.489], ["Ti", 0.5423, 0.6074, 0.7541], ["Ti", 0.9339, 0.5879, 0.6285], ["O", 0.2304, 0.1493, 0.5775], ["O", 0.8594, 0.917, 0.7169], ["O", 0.4442, 0.7217, 0.3005], ["O", 0.6017, 0.2053, 0.4125], ["O", 0.6658, 0.057, 0.5555], ["O", 0.8471, 0.5787, 0.8534], ["Y", 0.8128, 0.5476, 0.3151], ["O", 0.4355, 0.7398, 0.4817], ["Y", 0.6975, 0.0073, 0.7217], ["O", 0.4081, 0.4596, 0.8922], ["O", 0.26, 0.3045, 0.4306], ["Y", 0.6142, 0.31, 0.7007], ["Y", 0.7663, 0.765, 0.6498], ["Ti", 0.9674, 0.1123, 0.8273], ["O", 0.2095, 0.9639, 0.7111], ["Ti", 0.0378, 0.491, 0.7323], ["Ti", 0.8503, 0.1167, 0.5258], ["O", 0.2257, 0.3999, 0.294], ["O", 0.8522, 0.4041, 0.744], ["O", 0.7688, 0.1729, 0.6609], ["O", 0.3333, 0.6619, 0.6085], ["O", 0.1575, 0.3455, 0.6253], ["O", 0.0572, 0.5196, 0.6615], ["O", 0.8337, 0.1815, 0.4645], ["O", 0.6729, 0.6603, 0.8071], ["Y", 0.17, 0.2201, 0.3549], ["Ti", 0.0827, 0.158, 0.6022], ["O", 0.6582, 0.5843, 0.706], ["Y", 0.5346, 0.8209, 0.5631], ["O", 0.0407, 0.1719, 0.5287], ["O", 0.9588, 0.1834, 0.3601], ["O", 0.7193, 0.3168, 0.301], ["Ti", 0.8677, 0.8335, 0.5385], ["Ti", 0.2045, 0.8288, 0.7564], ["O", 0.5958, 0.1268, 0.7475], ["O", 0.0393, 0.9018, 0.51], ["Ti", 0.4165, 0.7172, 0.6816], ["O", 0.6343, 0.3911, 0.7836], ["O", 0.4039, 0.2678, 0.687], ["Y", 0.8341, 0.6178, 0.7647], ["O", 0.3945, 0.5475, 0.6922], ["O", 0.7126, 0.3433, 0.5242], ["O", 0.6672, 0.9899, 0.3806], ["O", 0.9053, 0.9627, 0.5955], ["Ti", 0.0439, 0.9762, 0.7325], ["O", 0.9205, 0.4294, 0.4161], ["Y", 0.9396, 0.4365, 0.5019], ["Y", 0.4676, 0.8065, 0.3808], ["O", 0.2465, 0.5993, 0.3977], ["Ti", 0.1024, 0.4459, 0.2693], ["Y", 0.6052, 0.4705, 0.8559], ["O", 0.3954, 0.4515, 0.7868], ["O", 0.5388, 0.7735, 0.7457], ["H", 0.3759, 0.7113, 0.2743], ["H", 0.1966, 0.6506, 0.202], ["H", 0.8731, 0.2788, 0.2345], ["H", 0.6197, 0.2769, 0.2953], ["H", 0.3884, 0.4468, 0.9292], ["H", 0.8291, 0.8599, 0.8482], ["H", 0.5508, 0.2006, 0.9054], ["H", 0.1172, 0.5295, 0.914]]}, "definitions": "The barrier for holes is the channel's valence edge less the insulator's, and that for electrons is the insulator's conduction edge less the channel's. By our own rule, the glass's valence edge passes over one filled level for every 20 anions, which in oxides usually puts it 0.2 to 0.7 eV under the highest, and with nitrogen can put it further. Its conduction edge passes over up to as many empty levels that are spread over fewer than ten atoms.", "run_times": ["r²SCAN and HSE06 on the channel in our DFT code, 2 runs (3 to 12 atoms): 8 to 30 s each on 16 vCPUs (AMD EPYC, Intel Xeon).", "melt, quench and vibrations of the glass with PET-MAD, 6 runs (100 atoms): 2,021 to 2,573 s each on 4 vCPUs (AMD EPYC).", "r²SCAN relaxation of the glass in our DFT code, 6 runs (100 atoms): 117 to 569 s each on 16 vCPUs (AMD EPYC, Intel Xeon).", "levels of the glass in our DFT code, once with HSE06 and twice with dielectric-dependent PBE0, 6 runs (100 atoms): 233 to 410 s each on 16 vCPUs (AMD EPYC, Intel Xeon).", "melt and quench of the film with PET-MAD, 16 runs (120 atoms): 960 to 2,424 s each on 4 vCPUs (AMD EPYC, Intel Xeon).", "relaxation of the sheet on the film with PET-MAD and D3, 16 runs (156 atoms): 257 to 1,316 s each on 4 vCPUs (AMD EPYC, Intel Xeon).", "r²SCAN+rVV10 relaxation of the stack in our DFT code, 15 runs (156 atoms): 80 to 132 s each on 16 vCPUs (AMD EPYC, Intel Xeon).", "r²SCAN+rVV10 relaxation of the stack in our DFT code, with no result as it stopped with an error, 2 runs: 105 to 126 s each on 16 vCPUs (AMD EPYC)."]}